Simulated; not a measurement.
{"formula": "Fe2Ni8Si", "space_group": "C2/m", "property": "relaxed structure and formation energy", "method": {"name": "r²SCAN", "program": "dft", "known_error": "On magnetic metals in our tests, it missed measured formation enthalpies by 0.08 eV per atom and volumes by 2% on average. Its competing phases and elements may have used any of our builds. Put on one zero, their energies agreed within 0.13 meV per atom in nine of ten, but about one magnetic run in fifty ended in another state."}, "notes": ["A learned potential took the relaxation's first steps, and DFT finished it. No distortion of lower symmetry was looked for, except any that an order of spins or orbitals brings, so the crystal may be unstable against one.", "The hull is built from a list of measured and predicted phases of these elements, in the same method. Most of those were relaxed by a learned potential and then loosely by DFT, which in a few left the potential's cell as it was.", "In our tests the cohesive energies of 22 transition metals missed by 0.4 eV per atom on average, and a compound carries its elements' errors in proportion.", "The states at the Fermi level are averaged over about 0.1 eV.", "A label such as Ni1 counts that element's sites, in the structure's order.", "The formation energy is relative to ferromagnetic bcc Fe, ferromagnetic fcc Ni and diamond Si.", "Our list of phases has no other structure of this formula, so none was compared.", "r²SCAN puts the magnetic metals Cr, Fe and Co too low in energy beside many of their compounds, so one that has been made can seem unstable, most of all where that element is among its competing phases. In our tests, the formation energies of CoSb, Co₂P, Zr₂Co, HfCo₂, FeGe, FeSi and Cr₃Si lay about 0.1 to 0.2 eV per atom above measured ones, but those of Pt's alloys with Cr or Fe (CrPt₃, FePt, FePt₃ and Fe₃Pt) lay about as far below.", "r²SCAN can give a metal moments that are too large, or that the real one lacks, and can choose the wrong order."], "structure": {"cell": {"a": 12.562, "b": 3.53, "c": 5.53, "beta": 105.4}, "sites": [["Fe", "4i", 0.2748, 0, 0.355], ["Ni", "4i", 0.0908, 0, 0.4487], ["Ni", "4i", 0.179, 0, 0.9099], ["Ni", "4i", 0.3632, 0, 0.8192], ["Ni", "4i", 0.4557, 0, 0.2726], ["Si", "2a", 0, 0, 0]], "relaxed_in": "r²SCAN", "before_relaxation": {"source": "a calculated one from the Alexandria database", "space_group": "C2/m", "cell": {"a": 12.692, "b": 3.554, "c": 5.567, "beta": 105.17}, "sites": [["Fe", "4i", 0.275, 0, 0.3568], ["Ni", "4i", 0.0912, 0, 0.45], ["Ni", "4i", 0.1796, 0, 0.9099], ["Ni", "4i", 0.3622, 0, 0.8172], ["Ni", "4i", 0.4561, 0, 0.2703], ["Si", "2a", 0, 0, 0]]}}, "values": {"formation_energy_eV_per_atom": -0.174, "energy_above_hull_meV_per_atom": 66, "cohesive_energy_eV_per_atom": 4.83, "band_gap_eV": 0.0, "states_at_fermi_level_per_eV_per_atom": 0.69, "unenhanced_sommerfeld_coefficient_mJ_per_K2_per_mol_of_atoms": 1.62, "density_g_per_cm3": 8.56, "volume_Å3_per_atom": 10.75, "magnetic_order": "ferromagnetic", "kind_of_order_is_decided_in_this_method": true, "net_moment_μB_per_formula_unit": 10.14, "dimensions_of_bonding": 3, "is_polar": false, "nearest_neighbours_Å": {"Fe–Ni": 2.43, "Ni–Si": 2.43, "Ni–Ni": 2.46}, "neighbours": {"Fe": "10 Ni at 2.43 to 2.51 Å and 2 Fe at 2.57 Å [cuboctahedron]", "Ni1": "1 Si at 2.44 Å, 8 Ni at 2.46 to 2.51 Å and 3 Fe (2 at 2.48 and 1 at 2.50 Å) [cuboctahedron]", "Ni2": "1 Si at 2.43 Å, 3 Fe (1 at 2.44 and 2 at 2.46 Å) and 8 Ni at 2.46 to 2.52 Å [cuboctahedron]", "Ni3": "7 Ni (3 at 2.46, 3 at 2.47 and 1 at 2.49 Å), 2 Si at 2.48 Å and 3 Fe (2 at 2.48 and 1 at 2.51 Å) [cuboctahedron]", "Ni4": "1 Fe at 2.43 Å, 9 Ni (3 at 2.46, 4 at 2.47 and 2 at 2.51 Å) and 2 Si at 2.48 Å [cuboctahedron]", "Si": "12 Ni (2 at 2.43, 2 at 2.44 and 8 at 2.48 Å) [cuboctahedron]"}, "shortest_distances_of_other_pairs_Å": {"Fe–Si": 3.49, "Si–Si": 3.53}, "lowest_mixture_of_other_formulas": [{"formula": "FeNi3", "space_group": "Pm-3m", "share_of_atoms": 0.545, "formation_energy_eV_per_atom": -0.13, "structure_is_from": "the Materials Project"}, {"formula": "Ni3Si", "space_group": "Pm-3m", "share_of_atoms": 0.364, "formation_energy_eV_per_atom": -0.437, "structure_is_from": "the Materials Project"}, {"formula": "FeNi", "space_group": "P4/mmm", "share_of_atoms": 0.091, "formation_energy_eV_per_atom": -0.105, "structure_is_from": "the Materials Project"}], "energy_above_that_mixture_meV_per_atom": 66}, "notes_on_the_results": {"notes": ["The relaxed crystal is itself among the listed phases, one from Alexandria."]}, "run_times": {"relaxation_and_ground_state": ["The learned potential PET-OMat, first guess at the structure, which DFT may not use (11 atoms): 13 s on 4 vCPUs (AMD EPYC).", "r²SCAN single point, 2 runs (11 atoms): 17 s (80 k-points, spin-polarised) and 22 s (315 k-points, light settings) on 4 vCPUs (AMD EPYC).", "r²SCAN single point, 21 runs (spin-polarised): from 8 s (11 atoms, 336 k-points, light settings) to 89 s (44 atoms, 192 k-points) on 16 vCPUs, summing to 7.4 min.", "r²SCAN relaxation, 4 runs (spin-polarised): from 21 s (11 atoms, 360 k-points, 5 steps) to 82 s (44 atoms, 96 k-points, 5 steps) on 16 vCPUs (AMD EPYC), summing to 3.6 min.", "r²SCAN single point with band energies, 2 runs (11 atoms, 800 k-points, bands at 241 k-points, spin-polarised): 35 to 37 s each on 16 vCPUs (AMD EPYC).", "Together these used 3.3 vCPU-hours."]}}